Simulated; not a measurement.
{"formula": "BaMoO4", "space_group": "I4_1/a", "property": "the optical frequencies, with the atoms that move in each", "method": {"name": "lattice dynamics at Γ, starting from the crystal as relaxed in r²SCAN+D3", "program": "our DFT code", "run_in": "r²SCAN+D3", "as_run": ["Our DFT code calculated the vibrations at Γ by perturbation theory in r²SCAN+D3, for the relaxed crystal."], "in_general": "The harmonic frequencies at the zone centre of the primitive cell are calculated in the ground state's own method and magnetic order, for a metal or an insulator. They leave out the longitudinal shift, anharmonicity and the rest of the zone, so they can't show that a crystal is stable. Against 15 or more crystals' measurements, r²SCAN's and HSE06's highest frequency was typically 2 or 3% off, more if soft. Our DFT code gives the force constants, or VASP the forces on displaced atoms, from which our own scripts take them. The scripts impose the crystal's symmetry and the acoustic sum rule, and find the modes."}, "notes": ["Our DFT code calculated the vibrations at Γ by perturbation theory in r²SCAN+D3, for the relaxed crystal."], "structure": {"origin_choice": 2, "cell": {"a": 5.595, "c": 12.689}, "sites": [["Ba", "4a", 0, 0.25, 0.125], ["Mo", "4b", 0, 0.25, 0.625], ["O", "16f", 0.1225, 0.0177, 0.7029]], "relaxed_in": "r²SCAN+D3", "starting_structure": "a measured one from the Crystallography Open Database"}, "values": {"lowest_optical_vibration_at_Γ_in_cm⁻¹": 77, "highest_vibration_at_Γ_without_the_longitudinal_shift_in_cm⁻¹": 910}, "notes_on_the_results": {"notes": ["Optical vibrations at Γ in cm⁻¹, each with the element that has the largest share of its kinetic energy: 77 (53% Mo), 80 (×2, 66% Ba), 99 (×2, 69% O), 114 (×2, 39% Mo), 131 (53% Ba), 139 (75% Ba), 148 (×2, 49% O), 152 (100% O), 200 (×2, 82% O), 203 (100% O), 280 (86% O), 319 (×2, 83% O), 324 (100% O), 326 (100% O), 350 (92% O), 361 (×2, 89% O), 375 (97% O), 378 (100% O), 802 (×2, 78% O), 805 (81% O), 817 (×2, 78% O), 845 (78% O), 909 (100% O), 910 (100% O). In a polar crystal these are the transverse frequencies.", "Each element's frequency in cm⁻¹, if one of its atoms moved in every primitive cell, all in step, with the other atoms held, as a root mean square over sites and directions: Ba 104, Mo 407 and O 501. The root mean square of all the frequencies at Γ, with the three acoustic ones as zero, is 444 cm⁻¹."]}, "run_times": {"this_calculation": ["Our DFT code, r²SCAN+D3 DFPT Γ-point phonons with their ground state (12 atoms, 4×4×4 k-mesh): 5.5 min on 16 vCPUs (Intel Xeon)."]}}